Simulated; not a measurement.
{"formula": "ZnS", "space_group": "P6_3mc", "property": "Raman spectrum", "method": {"name": "harmonic modes at Γ, from force constants, Born charges and Raman tensors by perturbation theory in r²SCAN, with Placzek's formula for a powder's areas at 532 nm and 300 K, off resonance", "program": "The DFT code, with our own scripts for the modes, their symmetries and their areas", "known_error": "In our tests on 40 insulators, half of 110 measured Raman lines were met within 1.4%, and nine in ten within 7%; the line of largest area was the one that is measured strongest in 8 of 10 crystals (whose spectra we took from memory), and no efficiency was set against a measured one."}, "notes": ["Strongest means of largest area. Widths aren't calculated, and a narrow line may stand taller.", "Only a few kinds of bond are examined in naming a mode's motion, so it may also stretch others.", "Polar modes are given at their transverse frequencies, with only the Raman area that is scattered within about 15 cm⁻¹ of those. Their longitudinal and oblique waves scatter at other frequencies, and are left out of the lines, the total and the shares.", "The remaining notes are on the crystal's structure and ground state.", "The gap in r²SCAN is typically 20 to 30% too narrow, by our tests."], "caution": "Some of these results are doubtful; see the notes after them.", "values": {"lines_allowed_by_symmetry": 16, "strongest_line_cm-1": 275, "strongest_line_percent_of_area": 41, "strongest_line_efficiency_1e-9_per_cm_per_sr": 15, "total_efficiency_1e-9_per_cm_per_sr": 37, "lines": [{"frequency_cm-1": 43, "symmetry": "E2", "area_percent_of_strongest": null, "kinetic_energy_and_motion": "Zn 70%, S 30%"}, {"frequency_cm-1": 44, "symmetry": "E2", "area_percent_of_strongest": null, "kinetic_energy_and_motion": "Zn 70%, S 30%"}, {"frequency_cm-1": 66, "symmetry": "E1", "area_percent_of_strongest": "<1", "kinetic_energy_and_motion": "Zn 74%, S 26%"}, {"frequency_cm-1": 67, "symmetry": "E1", "area_percent_of_strongest": 2, "kinetic_energy_and_motion": "Zn 74%, S 26%"}, {"frequency_cm-1": 72, "symmetry": "E2", "area_percent_of_strongest": 5, "kinetic_energy_and_motion": "Zn 76%, S 24%"}, {"frequency_cm-1": 172, "symmetry": "A1", "area_percent_of_strongest": 1, "kinetic_energy_and_motion": "Zn 87%"}, {"frequency_cm-1": 173, "symmetry": "A1", "area_percent_of_strongest": 2, "kinetic_energy_and_motion": "Zn 88%"}, {"frequency_cm-1": 273, "symmetry": "A1", "area_percent_of_strongest": 53, "kinetic_energy_and_motion": "S 67%, Zn 33%; stretches Zn–S"}, {"frequency_cm-1": 274, "symmetry": "E1", "area_percent_of_strongest": 56, "kinetic_energy_and_motion": "S 67%, Zn 33%; stretches Zn–S"}, {"frequency_cm-1": 275, "symmetry": "E2", "area_percent_of_strongest": 100, "kinetic_energy_and_motion": "S 70%, Zn 30%; stretches Zn–S"}, {"frequency_cm-1": 278, "symmetry": "E2", "area_percent_of_strongest": 6, "kinetic_energy_and_motion": "S 70%, Zn 30%; stretches Zn–S"}, {"frequency_cm-1": 281, "symmetry": "E1", "area_percent_of_strongest": 1, "kinetic_energy_and_motion": "S 74%, Zn 26%; stretches Zn–S"}, {"frequency_cm-1": 285, "symmetry": "E1", "area_percent_of_strongest": "<1", "kinetic_energy_and_motion": "S 74%, Zn 26%; stretches Zn–S"}, {"frequency_cm-1": 287, "symmetry": "E2", "area_percent_of_strongest": 4, "kinetic_energy_and_motion": "S 75%, Zn 25%; stretches Zn–S"}, {"frequency_cm-1": 338, "symmetry": "A1", "area_percent_of_strongest": 8, "kinetic_energy_and_motion": "S 87%; stretches Zn–S"}, {"frequency_cm-1": 339, "symmetry": "A1", "area_percent_of_strongest": 3, "kinetic_energy_and_motion": "S 88%; stretches Zn–S"}], "optical_modes_by_where_symmetry_allows_them": {"Raman": "6E2", "Raman and infrared": "5A1 + 5E1", "neither Raman nor infrared": "6B1"}, "mean_electronic_permittivity": 5.42}, "measured": ["Measured on ZnS (sphalerite, F-43m): electronic permittivity 5.2.", "Measured on ZnS (ZnS type): electronic permittivity 5.07.", "Measured on ZnS (phase not stated): electronic permittivity 5.13."], "structure": {"cell": {"a": 3.81, "c": 18.689}, "sites": [["Zn", "2a", 0, 0, 0], ["Zn", "2b", "1/3", "2/3", 0.1668], ["Zn", "2b", "1/3", "2/3", 0.8332], ["S", "2a", 0, 0, 0.1251], ["S", "2b", "1/3", "2/3", 0.2916], ["S", "2b", "1/3", "2/3", 0.9581]], "relaxed_in": "r²SCAN", "starting_structure": "a calculated one from the Materials Project"}, "ground_state": {"method": "r²SCAN", "program": "dft", "energy_above_hull_meV_per_atom": 0, "magnetic_order": "none"}, "notes_on_the_results": {"notes": ["Its lines under 50 cm⁻¹ aren't counted among the strongest, in the shares or in the efficiencies. They lie close to the laser's own line, and their areas go nearly as the inverse square of an unsure frequency. As calculated, and in percent of the strongest line above 50 cm⁻¹, those areas are 7 at 43 and 34 at 44 cm⁻¹.", "A spectrum might not resolve the strongest and the line at 273.8 cm⁻¹. As one line, they would have an efficiency of 23.5 × 10⁻⁹ per cm and steradian, but only vibrations that symmetry makes equal count as one line here.", "With a least direct gap of only 2.73 eV in r²SCAN, the Raman strengths are rough, and in our test a gap of 1.2 eV gave ZnO the wrong strongest line. They grow fast as a gap narrows, so any error in the gap shows in them, and a laser of 2.33 eV that is near the real gap, or above it, gives other strengths, by resonance.", "A separate calculation of its harmonic spectrum, by frozen waves, found no imaginary mode at its own wavevectors."]}, "run_times": {"this_property": ["r²SCAN DFPT Γ-point phonons, permittivity and Born charges with their ground state (12 atoms, 98 k-points, further k-points of its own for the field's response): 44 s on 16 vCPUs (AMD EPYC).", "r²SCAN DFPT Raman tensors and χ⁽²⁾ with their ground state (12 atoms, 72 k-points, 363-point k-mesh for the density and further k-points of its own for the field's response): 2.3 min on 16 vCPUs (AMD EPYC).", "Together these used 48 vCPU-minutes."]}}